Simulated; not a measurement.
{"formula": "Mg2CoSn2", "space_group": "C2/c", "property": "electric field gradients and quadrupole couplings", "method": {"name": "r²SCAN", "program": "dft", "known_error": "In our tests on 74 crystals, none a known magnet or with a U, 83 quadrupole couplings lay typically 10% from the measured ones, but small ones can be far off, and in four salts with nearly degenerate d orbitals Fe's Mössbauer splittings were mostly 1.6 to 3 times too large."}, "notes": ["The gradients are for atoms at rest. Vzz is the tensor's principal value of largest size. A coupling is the size of eQVzz/h, for the isotope's tabulated quadrupole moment Q (Stone, IAEA, INDC(NDS)-0833, 2021).", "Spin–orbit coupling is left out, which can move the gradients at and beside Sn. In our tests it moved some heavy elements' by next to nothing, and Bi's in Bi₂Se₃ by over half.", "The gradients are those of the magnetic state, whose order, uneven filling of the orbitals or slight distortion can give a site a gradient or an asymmetry that the structure's symmetry forbids. Where it makes a site's atoms differ, the largest is given. An NQR line leaves out the hyperfine field of that order, which would split it.", "The remaining notes are on the crystal's structure and ground state.", "r²SCAN puts the magnetic metals Cr, Fe and Co too low in energy beside many of their compounds, so one that has been made can seem unstable, most of all where that element is among its competing phases. r²SCAN puts grey tin, the reference for Sn, about 0.1 eV per atom too far below white tin, the metal (against the real difference in Mehl et al., arXiv:2010.07168). So a metal's formation energy can be about 0.1 eV too high for each Sn atom, as our fit to measured intermetallics also finds, with a wide scatter. That changes its energy above the hull only where elemental Sn is a competing phase.", "r²SCAN can give a metal moments that are too large, or that the real one lacks, and can choose the wrong order."], "caution": "Some of these results are doubtful; see the notes after them.", "structure": {"cell": {"a": 6.078, "b": 6.139, "c": 11.818, "beta": 99.2}, "sites": [["Mg", "8f", 0.2119, 0.0661, 0.1026], ["Co", "4e", 0, 0.3189, 0.25], ["Sn", "8f", 0.2311, 0.4448, 0.6409]], "relaxed_in": "r²SCAN", "starting_structure": "a calculated one from the Alexandria database"}, "values": {"sites": {"Mg": {"Vzz_1e21_V_per_m2": 1.13, "asymmetry": 0.38, "isotope": "25Mg", "quadrupole_coupling_size_MHz": 5.45, "highest_NQR_line_MHz": 1.59}, "Co": {"Vzz_1e21_V_per_m2": -4.15, "asymmetry": 0.74, "Vzz_axis": "at 77° to its shortest bond (to Sn)", "isotope": "59Co", "quadrupole_coupling_size_MHz": 42.1, "highest_NQR_line_MHz": 8.49}, "Sn": {"Vzz_1e21_V_per_m2": 20.5, "asymmetry": 0.94}}}, "ground_state": {"method": "r²SCAN", "program": "dft", "energy_above_hull_meV_per_atom": 149, "magnetic_order": "antiferromagnetic"}, "notes_on_the_results": {"notes": ["By Löwdin's projections, Co's d orbitals hold 8.07 electrons, and dxy + dx²−y² − (dxz + dyz)/2 − dz² is −0.22, with z along the axis of Vzz. These counts move charge from anions to cations, so they compare only between sites with like neighbours, and to about 0.03 electron. A positive imbalance makes Vzz more positive, but uneven p orbitals, which aren't counted, often outweigh it.", "At Mg and Sn, a coarser mesh of k-points may change the gradient by up to a quarter, or by 0.04 × 10²¹ V/m² where it is small.", "Where the asymmetry is near 1, Vzz's sign and axis say little.", "The remaining notes are on the crystal's structure and ground state.", "The crystal's relaxation began in space group I4_1/amd with 10 atoms in the primitive cell, and didn't keep that symmetry."]}, "run_times": {"this_property": ["r²SCAN single point with electric field gradients, 2 runs (20 atoms, spin-polarised): 3.2 min (448 k-points) and 5.4 min (192 k-points) on 16 vCPUs.", "r²SCAN single point (20 atoms, 256 k-points, spin-polarised): 6.5 min on 16 vCPUs (AMD EPYC).", "Together these used 4.0 vCPU-hours."]}}